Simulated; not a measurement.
{"formula": "Nb3SBr6Cl", "space_group": "P3m1", "property": "orbital make-up of the electronic states", "method": {"name": "r²SCAN+rVV10, with Löwdin's projections of the states", "program": "our DFT code", "known_error": "In our tests on 61 crystals, our DFT code and VASP agreed within 0.05 eV on a centre and 1 point on a share nine times in ten, but another choice of orbitals often changes a share by 10 to 60% of itself, and typically moves a centre by 0.1 eV, or by 0.3 for an early metal's d and 0.7 for a metal's p."}, "notes": ["Our DFT code projects the states on free atoms' orbitals, made orthogonal by Löwdin's method, and our own script averages over energy, so counts and shares are approximate.", "A shell's centre is the mean energy of the middle 80% of its filled states, over all its element's atoms, and its marks are the means around their 10% and 90% points. Its count includes its share of the bonds, so a formally empty shell has one too.", "Energies are from the valence-band top, and states are counted down to −17 eV. A shell may have gaps between its marks, so its centre is a mean and needn't be a level. Weight in a distant band can pull a mark far out, and the centre too.", "The shares of the highest filled and the lowest empty state are means over any states that are degenerate with them. Those within 0.3 eV can differ, since a flatter band nearby can outweigh that state.", "The rest of the states lies in shells that aren't named, such as most elements' outer s, or in no orbital, as between the atoms. Most metals' empty p shells aren't projected on, so their neighbours' counts and shares take in part of that weight.", "These states are calculated without spin–orbit coupling, which would split Br 4p."], "caution": "The crystal's structure or ground state is in some doubt; see the notes after the results.", "values": {"filled_shells": {"Nb 4d": {"electrons_per_atom": 4.0, "centre_eV": -2.55, "lower_mark_eV": null, "upper_mark_eV": -0.1}, "S 3p": {"electrons_per_atom": 4.3, "centre_eV": -3.14, "lower_mark_eV": -4.9, "upper_mark_eV": -1.4}, "Br 4p": {"electrons_per_atom": 5.2, "centre_eV": -3.5, "lower_mark_eV": -5.2, "upper_mark_eV": -1.8}, "Cl 3p": {"electrons_per_atom": 5.4, "centre_eV": -4.03, "lower_mark_eV": -5.4, "upper_mark_eV": -2.3}}, "shares_within_0.3_eV_of_the_valence_band_top_percent": {"Nb 4d": 82, "Br 4p": 10, "S 3p": 4, "Cl 3p": 1, "the rest": 2}, "shares_within_0.3_eV_of_the_conduction_band_bottom_percent": {"Nb 4d": 70, "Br 4p": 24, "S 3p": 1, "the rest": 4}, "shares_of_the_highest_filled_state_percent": {"Nb 4d": 79, "Br 4p": 12, "S 3p": 4, "Cl 3p": 2, "the rest": 3}, "shares_of_the_lowest_empty_state_percent": {"Nb 4d": 72, "Br 4p": 24, "S 3p": 1, "the rest": 4}}, "structure": {"cell": {"a": 7.053, "c": 6.333}, "sites": [["Nb", "3d", 0.1361, 0.8639, 0], ["S", "1a", 0, 0, 0.2709], ["Br", "3d", 0.5021, 0.4979, 0.231], ["Br", "3d", 0.83, 0.17, 0.7319], ["Cl", "1b", "1/3", "2/3", 0.8035]], "relaxed_in": "r²SCAN+rVV10", "starting_structure": "a calculated one, made by putting other elements into a structure from the Materials Project or the Crystallography Open Database and relaxing it with the learned potential PET-OMat"}, "ground_state": {"method": "r²SCAN+rVV10", "program": "our DFT code", "energy_above_hull_meV_per_atom": 7, "magnetic_order": "none"}, "notes_on_the_results": {"notes": ["Part of Nb 4d lies far down, among the s bands, which pull its lower mark down to −8.1 eV, so that isn't given as a value.", "The remaining notes are on the crystal's structure and ground state.", "At its size, the gap in r²SCAN+rVV10 is typically 20 to 40% too narrow, by our tests, and can be under half the real one."]}, "run_times": {"this_property": ["Our DFT code, r²SCAN+rVV10 single point with density of states (11 atoms, 5×5×5 k-mesh, 9×9×9 k-mesh for the density of states): 26 s on 16 vCPUs (Intel Xeon)."]}}